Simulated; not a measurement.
{"film": "amorphous InGaZnO₄ of low density (5.53 g/cm³)", "defect": "an oxygen vacancy", "method": "Plane-wave PAW DFT in VASP 6.6.1, with the potentials In_d, Ga_d_GW, Zn, O and H, at 450 eV, in a periodic amorphous cell of about 72 metal atoms, made self-consistent at the one k-point (¼, ¼, ¼). Each run begins with a rough one in PBEsol, which in a charged cell gives a BRMIX warning, as it starts from neutral atoms. Every run is a single point at a structure that r²SCAN relaxed in our DFT code, in a cell that a learned potential had quenched. A defect's structure is a minimum from a search about one site. It needn't be the lowest there, nor its charge the stable one. The cell has one defect for about 100 O, and a uniform background cancels any charge. Its O are matched to the perfect film's by the least movement, which also names any vacant site, and a distance from the defect is from the nearest of that site and its H. r²SCAN and LAK are meta-GGAs, and HSE06 is a screened hybrid. A hyperfine coupling, as ESR or ENDOR sees it, is between the cell's one unpaired electron and a nucleus, with the atoms at rest, scalar relativity and no spin–orbit coupling. It has an isotropic (Fermi contact) part and a dipolar one, and its principal values include both. The core's polarisation is included for O, and left out for the metals. The nuclear g-factors are 5.586 for ¹H, −0.758 for ¹⁷O, 1.231 for ¹¹⁵In, 1.344 for ⁶⁹Ga and 0.350 for ⁶⁷Zn, from PySCF's table. An atom's spin is that within its own sphere, so the atoms' spins add up to less than one, and H's small sphere holds only about 37% of a neutral H atom's. The spread is the share of the atoms over which the spin lies, by the participation ratio of their spins' sizes. The pattern's standard deviation is that in field of all the ESR lines together, resolved splittings included, from the couplings of all the cell's In, Ga and H, taken as those isotopes, over all directions, at a g of 2 and in a much greater field. It isn't one line's width, and where one nucleus gives most of it, ESR may see separate lines. In, Ga and Zn count as bonded to O within 2.65, 2.35 and 2.5 Å, and to H within 2.45, 2.2 and 2.25, and H to O within 1.3.", "film's_making": "The film is modelled by 8 cubic, periodic and stoichiometric cells of 168 atoms, with no surface and no hydrogen of their own. A learned potential cooled each from a melt, at 10 K/ps from 1,900 to 700 K, in a swollen box that it then released, which left it less dense, with wider voids. r²SCAN relaxed the cells to zero pressure, though a cube keeps a shear stress of about 1 GPa, and aged them: it put a vacancy (neutral, and +2) or a proton at each O, or a hydride beside each metal atom, relaxed, undid that and relaxed again, and kept any form that was over 0.04 eV lower with no O–O or metal–metal bond. A wider search can still find lower ones. A sputtered or ALD film isn't made so, and its structure may differ.", "known_errors": "Such a form is almost never the stable one, and many sites have none. Of about 2,100, 99% lay over the mean of the two neighbouring charges in HSE06, and a neutral H atom by 1.7 to 3.2 eV. In eight small radicals in r²SCAN, each element's largest principal values were on average within 3% of those of PySCF with all electrons. In another, whose spin lies in a p orbital of O, r²SCAN's isotropic part there was 50% too large, and HSE06's 4%. At a Zn with spin in its d shell, the core's term that is left out can exceed the isotropic coupling. In six defects' cells in r²SCAN, four k-points moved the largest isotropic coupling by at most 3%, though in three the gap closed, so a larger cell, which wasn't tried, might not hold the electron so. LAK's and HSE06's values are at r²SCAN's structure, and would differ at their own. No second code has repeated a film.", "lab_check": "Against the largest principal values at ten nuclei, of interstitial Zn in ZnSe, H in CaF₂, muonium in MgO and the radicals ZnH, GaO and InO, HSE06's median miss was 5%, with eight within 30%, which passes our bars of 15% and three quarters. r²SCAN's was 5%, and LAK's 6%. But the only Ga and In among them, in GaO and InO, were 46 and 68% too small in HSE06, 30 and 44% in r²SCAN, and 10 and 12% in LAK. We found no measured coupling of a vacancy, or in a film.", "series": "Hyperfine couplings: oxygen vacancies in amorphous InGaZnO₄ of low density (5.53 g/cm³)", "cell": {"name": "cell 7, site 136", "atoms_with_no_defect": "In24 Ga24 Zn24 O96", "side_Å": 13.14, "film's_density_g/cm³": 5.53}, "charge": "+1", "metals_about_the_vacant_site_in_the_perfect_film": "InGaZn", "atoms_within_4_Å_of_the_defect_or_described_below,_by_their_numbers_in_this_cell,_xyz_in_Å": "the vacant site: 0.00 0.00 0.00; In 4: -2.02 -0.79 -0.68; Zn 57: 0.32 1.20 1.97; O 156: 0.20 2.31 -0.39; Ga 31: 1.34 1.53 -1.68; O 130: -0.87 -2.62 0.10; O 109: 0.64 0.18 -2.73; O 154: -1.09 0.20 2.65; O 99: -2.90 1.25 -0.17; O 162: 2.16 0.38 2.29; O 152: 2.90 1.07 -0.93; Zn 62: -1.27 -2.02 2.19; Zn 67: -1.75 2.76 -0.74; In 16: 0.96 -3.20 -0.65; O 83: -2.90 -1.38 1.24; Zn 54: 3.42 0.26 0.74; O 128: 2.16 -2.35 -2.02; O 102: 1.25 2.86 2.20; In 6: -3.22 0.56 2.03; O 108: 0.54 -2.29 3.05; Ga 32: 1.20 3.65 0.45; Ga 41: 1.54 -1.28 -3.43; In 9: -4.78 -2.09 0.25; In 7: -2.00 -4.35 -0.82; Ga 44: -4.80 1.33 -0.45", "about_this_form": ["In r²SCAN this form's highest filled level lies over the conduction edge or within 0.6 eV of it, so in a larger cell the band may take its electrons."], "electrons": "one more than O²⁻, OH⁻, H⁻ and H₂ need", "energy_over_the_mean_of_the_two_neighbouring_charges'_forms_in_HSE06_in_dft,_which_is_positive_if_this_form_is_never_the_stable_one_eV": -0.0, "spin's_spread": {"r²SCAN": 0.034, "LAK": 0.032, "HSE06": 0.025}, "atom_with_the_most_spin_in_its_sphere": {"r²SCAN": "In 4", "LAK": "In 4", "HSE06": "In 4"}, "nuclei,_which_are_any_H_and_the_atoms_with_the_most_spin_or_contact_density": [{"nucleus": "¹¹⁵In of atom 4", "neighbours": "O at 2.06, 2.19, 2.27 and 2.30 Å; nearest metal In at 3.19 Å", "from_the_defect_Å": 2.27, "in_the_perfect_film": "O at 2.07, 2.11, 2.13, 2.19 and 2.24 Å; nearest metal In at 3.20 Å", "moved_from_there_Å": 0.21, "spin_in_s,_p_and_d": {"r²SCAN": "0.165 0.080 -0.005", "LAK": "0.178 0.086 -0.009", "HSE06": "0.199 0.080 -0.001"}, "isotropic_coupling_MHz": {"r²SCAN": 5183, "LAK": 5472, "HSE06": 5722}, "principal_values_MHz": {"r²SCAN": [5103, 5112, 5334], "LAK": [5384, 5395, 5637], "HSE06": [5636, 5643, 5888]}}, {"nucleus": "¹⁷O of atom 130", "neighbours_(and_how_many_O_each_metal_has)": "In at 2.07 Å (4 O), Zn at 2.21 Å (5 O), In at 2.27 Å (5 O), In at 2.30 Å (4 O)", "from_the_defect_Å": 2.76, "in_the_perfect_film": "In at 2.04 Å (4 O), In at 2.13 Å (5 O), In at 2.16 Å (6 O)", "moved_from_there_Å": 0.33, "spin_in_s,_p_and_d": {"r²SCAN": "0.010 0.064 0.000", "LAK": "0.011 0.073 0.000", "HSE06": "0.012 0.065 0.000"}, "isotropic_coupling_MHz": {"r²SCAN": -96, "LAK": -98, "HSE06": -106}, "principal_values_MHz": {"r²SCAN": [-83, -83, -121], "LAK": [-85, -86, -123], "HSE06": [-93, -93, -133]}}, {"nucleus": "¹⁷O of atom 99", "neighbours_(and_how_many_O_each_metal_has)": "Ga at 1.92 Å (4 O), Zn at 1.98 Å (4 O), In at 2.27 Å (4 O), In at 2.33 Å (6 O)", "from_the_defect_Å": 3.16, "in_the_perfect_film": "Ga at 1.91 Å (4 O), Zn at 2.00 Å (4 O), In at 2.24 Å (5 O), In at 2.42 Å (6 O)", "moved_from_there_Å": 0.06, "spin_in_s,_p_and_d": {"r²SCAN": "0.008 0.037 0.000", "LAK": "0.008 0.043 0.000", "HSE06": "0.009 0.038 0.000"}, "isotropic_coupling_MHz": {"r²SCAN": -74.4, "LAK": -75.1, "HSE06": -80.9}, "principal_values_MHz": {"r²SCAN": [-67.2, -67.3, -88.9], "LAK": [-67.5, -67.7, -90.1], "HSE06": [-73.0, -73.2, -96.6]}}, {"nucleus": "⁶⁹Ga of atom 44", "neighbours": "O at 1.84, 1.86, 1.90 and 1.92 Å; nearest metal In at 3.04 Å", "from_the_defect_Å": 5.0, "in_the_perfect_film": "O at 1.83, 1.88, 1.89 and 1.91 Å; nearest metal In at 3.06 Å", "moved_from_there_Å": 0.08, "spin_in_s,_p_and_d": {"r²SCAN": "0.004 0.002 0.000", "LAK": "0.003 0.002 0.000", "HSE06": "0.004 0.002 0.000"}, "isotropic_coupling_MHz": {"r²SCAN": 78.0, "LAK": 67.0, "HSE06": 71.1}, "principal_values_MHz": {"r²SCAN": [76.2, 76.5, 81.2], "LAK": [65.0, 65.4, 70.6], "HSE06": [69.2, 69.5, 74.5]}}, {"nucleus": "¹¹⁵In of atom 7", "neighbours": "O at 2.03, 2.11, 2.21, 2.24 and 2.27 Å; nearest metal Ga at 2.91 Å", "from_the_defect_Å": 4.86, "in_the_perfect_film": "O at 2.04, 2.14, 2.16, 2.19, 2.21 and 2.61 Å; nearest metal Ga at 2.90 Å", "moved_from_there_Å": 0.15, "spin_in_s,_p_and_d": {"r²SCAN": "0.003 0.001 0.000", "LAK": "0.003 0.001 0.000", "HSE06": "0.003 0.001 0.000"}, "isotropic_coupling_MHz": {"r²SCAN": 97, "LAK": 74, "HSE06": 91}, "principal_values_MHz": {"r²SCAN": [95, 96, 101], "LAK": [71, 72, 77], "HSE06": [88, 89, 95]}}, {"nucleus": "¹¹⁵In of atom 9", "neighbours": "O at 2.13, 2.13, 2.17, 2.19, 2.24 and 2.25 Å; nearest metal Ga at 3.10 Å", "from_the_defect_Å": 5.23, "in_the_perfect_film": "O at 2.11, 2.14, 2.18, 2.20, 2.24 and 2.25 Å; nearest metal Ga at 3.13 Å", "moved_from_there_Å": 0.11, "spin_in_s,_p_and_d": {"r²SCAN": "0.003 0.000 0.000", "LAK": "0.003 0.000 0.000", "HSE06": "0.003 0.000 0.000"}, "isotropic_coupling_MHz": {"r²SCAN": 98.6, "LAK": 79.2, "HSE06": 96.1}, "principal_values_MHz": {"r²SCAN": [97.9, 98.4, 99.6], "LAK": [78.4, 79.2, 80.1], "HSE06": [95.4, 95.8, 97.2]}}, {"nucleus": "¹¹⁵In of atom 16", "neighbours": "O at 2.01, 2.06, 2.07 and 2.13 Å; nearest metal In at 3.18 Å", "from_the_defect_Å": 3.41, "in_the_perfect_film": "O at 2.01, 2.04, 2.06 and 2.14 Å; nearest metal In at 3.20 Å", "moved_from_there_Å": 0.12, "spin_in_s,_p_and_d": {"r²SCAN": "0.004 0.000 -0.001", "LAK": "0.003 -0.001 -0.001", "HSE06": "0.005 0.000 -0.001"}, "isotropic_coupling_MHz": {"r²SCAN": 139, "LAK": 103, "HSE06": 132}, "principal_values_MHz": {"r²SCAN": [137, 138, 142], "LAK": [101, 103, 106], "HSE06": [130, 131, 135]}}], "ESR_pattern's_standard_deviation_mT": {"whole": {"r²SCAN": 532.5, "LAK": 561.9, "HSE06": 587.7}, "without_the_nucleus_that_adds_most": {"r²SCAN": 25.1, "LAK": 18.7, "HSE06": 21.7}}, "run_times": ["r²SCAN single point with spin, and hyperfine couplings, in VASP (167 atoms): 2,044 s on 16 vCPUs (AMD EPYC).", "LAK single point with spin, and hyperfine couplings, in VASP (167 atoms): 1,970 s on 16 vCPUs (Intel Xeon).", "HSE06 single point with spin, and hyperfine couplings, in VASP (167 atoms): 3,289 s on 32 vCPUs (Intel Xeon)."]}